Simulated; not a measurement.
{"formula": "Ag3BiCd2O6", "space_group": "C2/m", "property": "point defect", "of": {"defect": "W on Bi's site"}, "method": {"name": "HSE06 supercell at one k-point, with the atoms held where r²SCAN left them after a search in PBEsol, and corrected for its size", "program": "VASP 6.6.1, with our DFT code for the band gap and the permittivities, and pydefect 0.10.1 for the correction", "known_error": "Twenty donors' levels were 0.13 eV from measured ones on average, but the eight deeper than 0.1 eV were 0.3 off and the worst 1.2; those tests had no host whose gap r²SCAN closes."}, "notes": ["Charges from +1 to −1 were calculated, in a supercell of 48 atoms whose images lie 9.5 Å apart. There, at one mean-value k-point, away from Γ, VASP relaxed eight defect structures with PBEsol, and then, with r²SCAN, the best at each charge that the defect held. A relaxation stops, often at its first step in the second functional, once it is predicted to gain under 4 meV more in the first or 8 meV in the second, and that gain is counted. One that runs out of steps may have up to 50 meV left. The size correction (after Kumagai and Oba) uses a static permittivity of 7.0 to 9.0 by axis, from our DFT code's perturbation theory with r²SCAN. That functional gives this crystal next to no gap, so the permittivity is a rough one, from a coarse k-mesh that avoids the points of high symmetry, and with the response to a field in HSE06.", "Only the nearest neighbours are listed, so longer bonds may be left out.", "The values leave out spin–orbit coupling.", "The remaining notes are on the crystal's structure and ground state.", "r²SCAN puts Cu's and Ag's filled d levels too high, so such a compound's gap is typically 0.8 to 1.5 eV too narrow, and can close."], "caution": "Some of these results are doubtful; see the notes after them.", "values": {"host_band_gap_eV": 0.75, "stable_charges": [1, 0], "further_charges_may_be_stable": true, "transition_levels": [{"charges": "+1/0", "above_valence_band_eV": null, "below_conduction_band_eV": null}]}, "structure": {"cell": {"a": 5.834, "b": 10.142, "c": 6.689, "beta": 107.87}, "sites": [["Ag", "2a", 0, 0, 0], ["Ag", "4g", 0, 0.3494, 0], ["Bi", "2d", 0, 0.5, 0.5], ["Cd", "4h", 0, 0.1669, 0.5], ["O", "4i", 0.1289, 0, 0.3252], ["O", "8j", 0.0926, 0.3454, 0.325]], "relaxed_in": "r²SCAN", "starting_structure": "a guess, made by putting other elements into another crystal's structure, and relaxing or resizing it with learned potentials"}, "ground_state": {"method": "r²SCAN", "program": "our DFT code", "energy_above_hull_meV_per_atom": 0, "magnetic_order": "none"}, "notes_on_the_results": {"notes": ["VASP then ran HSE06 on two of the defect's structures and on the perfect cell, with the atoms held. Those are the states that were stable in r²SCAN or might become so, and the hybrid hasn't tested any other charge. The valence-band top is the perfect cell's highest level, moved by r²SCAN's step from its k-point to the true top, and the gap of 0.8 eV is HSE06's by our DFT code.", "As the Fermi level rises through the gap, the defect's charge goes from +1 to 0. (+1/0) isn't settled: at a charge of 0, not every starting structure settled in the search for a distortion that traps its electron. It isn't known whether the defect can turn negative.", "Counting from the valence-band top, the study from r²SCAN's energies, in the same gap, has (+1/0) not settled.", "At a charge of +1, it has 6 O at 1.94 Å, where Bi had 6 O at 2.12 Å.", "In HSE06 some of the charge is in a band at a charge of 0, so that state is left out.", "Where W has a partly filled d or f shell, its levels are less sure, since its structures and spins are r²SCAN's, and a hybrid too can misplace such a shell. At a charge of −1 the extra electrons spread widely from each of the search's usual starting structures that settled in PBEsol, whose conduction band lies too low. So four distorted starting structures were relaxed again at a k-point where that band lies 0.59 eV higher. None gave a settled structure with those electrons localised in the gap. A DX centre isn't ruled out.", "These further numbers aren't settled. A state at a charge of 0 isn't counted, since some of the charge is in a band. If it is counted, then by HSE06's own states, at +1 and 0, (+1/0) lies 0.35 eV inside the conduction band. The energy of so spread an electron depends on the cell. At its one k-point, the perfect crystal's lowest empty level lies 0.60 eV above the conduction-band bottom, and the electron gains up to 0.17 eV by exchange with itself.", "In r²SCAN the crystal's bands meet or nearly do, so its step to the valence-band top is rough."]}, "run_times": {"this_property": ["Our DFT code, r²SCAN single point (12 atoms, 48 k-points): 8 s on 4 vCPUs (AMD EPYC).", "Our DFT code, HSE06 single point with band energies, 2 runs (12 atoms, 100 k-points, bands at 5 k-points): 2.2 to 2.4 min each on 16 vCPUs (AMD EPYC).", "Our DFT code, HSE06 single point (12 atoms, 100 k-points): 90 s on 16 vCPUs (AMD EPYC).", "Our DFT code, r²SCAN single point with band energies (12 atoms, 100 k-points, bands at 4 k-points): 13 s on 4 vCPUs (AMD EPYC).", "Our DFT code, r²SCAN DFPT permittivity and Born charges with their ground state (12 atoms, 45 k-points): 2.7 min on 16 vCPUs (AMD EPYC).", "Our DFT code, HSE06 DFPT permittivity and Born charges with their ground state (12 atoms, 45 k-points): 27 min on 16 vCPUs (AMD EPYC).", "Our DFT code, r²SCAN DFPT Γ-point phonons with their ground state (12 atoms, 45 k-points): 15 min on 16 vCPUs (AMD EPYC).", "pydefect, finite-size charge corrections, 8 runs: 2 to 3 s each on 4 vCPUs (AMD EPYC), summing to 18 s.", "Its runs, timed or not, include those on the perfect crystal, and the semilocal search for the defect's structures."]}}